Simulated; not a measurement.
{"formula": "EuRhF6", "space_group": "Fm-3m", "property": "magnetic ordering temperature, exchange couplings and magnons", "method": {"name": "r²SCAN+U (U = 5.4 eV on Eu) linear response, with a classical Monte Carlo", "program": "The DFT code and UppASD 6.0.2", "known_error": "Our tests had too few crystals with such spins to give its error."}, "notes": ["These values belong to the calculated collinear order, which may well not be the real one, and another order would have others.", "The spins are turned slightly, with all the electrons free to relax, and the energy is mapped on E = −Σ J e·e over pairs of unit vectors, so a positive J favours parallel spins.", "The response is on a k-mesh of 216 points, with 92 empty bands and a smearing of 0.05 eV.", "The Curie–Weiss temperature is much rougher than an ordering temperature, and can have the wrong sign where couplings compete.", "With the same couplings, quantum spins S would have mean-field and Curie–Weiss temperatures (S + 1)/S times as large as these classical ones.", "The model leaves out the spins' dipolar energy, which matters where they order at a few kelvin.", "With a U the couplings and magnons may still be too strong. Classical spins order too low, which can hide that in the temperature.", "The remaining notes are on the crystal's structure and ground state.", "r²SCAN puts Eu's filled 4f levels too high, which narrows the gap of a compound of divalent Eu or closes it, and its volume can be 5% too small. It also binds trivalent Eu too weakly, by about 0.6 eV for each Eu atom beyond its usual error, in our test against measurement.", "Beside the open 4f shell of trivalent Ce, Eu or Yb, the gap in r²SCAN usually opens at the 4f levels, and was 4 to 8 times too narrow in our tests on five oxides.", "r²SCAN can choose the wrong magnetic order, or give one to a crystal that really has none."], "caution": "Some of these results are doubtful; see the notes after them.", "values": {"curie_temperature_K": null}, "structure": {"cell": {"a": 8.407}, "sites": [["Eu", "4a", 0, 0, 0], ["Rh", "4b", 0.5, 0.5, 0.5], ["F", "24e", 0.2669, 0, 0]], "relaxed_in": "r²SCAN", "starting_structure": "a calculated one from the Alexandria database"}, "ground_state": {"method": "r²SCAN", "program": "dft", "energy_above_hull_meV_per_atom": 77, "magnetic_order": "ferromagnetic"}, "notes_on_the_results": {"notes": ["None of the figures below is given as a value, since its Eu has the moment of the trivalent ion, whose real orbital moment cancels its spin, so that the real crystal may lack the model's spins on Eu.", "In this calculation it is an insulator. Its spins are Eu 6.00 μB, with what they induce around them.", "The chief couplings in meV, each with the first atom's number of such neighbours: Eu–Eu 0.00 (12 at 5.94 Å), +0.01 (6 at 8.41 Å).", "All of one atom's couplings add up to: Eu +0.03 meV. The model fades them out between 7 and 14 Å, and each sum is of the faded ones, though the chief couplings are given whole. Pairs that the crystal's symmetry relates have different couplings in this order, which no Heisenberg model on a rigid lattice would give. The couplings are therefore averaged, and then add up to: Eu +0.03 meV.", "Cooled in UppASD, the model ends in another collinear order, 0.02 meV per spin below this order. That gain is 55.2% of the cooled state's energy. In that state the Eu–Eu pairs at 5.94 Å that are parallel in this order have a mean cosine of −0.33, and the Eu–Eu pairs at 10.30 Å that are parallel in this order have a mean cosine of −0.33. That is for the averaged couplings. With those that were calculated, a small turn lowers this order's energy markedly, so a canted state or another order may lie lower.", "In a classical Monte Carlo (UppASD) the cooled state orders at 0.21 K, against 0.27 K in mean field. That state isn't the collinear order that was calculated. Couplings from small turns may not hold so far from the calculated order, so they suggest only that turning some spins would lower it. The order's stiffness depends on distant couplings, which fade out of the model between 7 and 14 Å, so the Monte Carlo's figure is rough. The Curie–Weiss temperature is +0.12 K for these classical spins.", "In our tests this response put near neighbours' couplings up to about 4 meV too far in favour of the order that it started from. With couplings as weak as these, that can decide whether the order is stable, and raise its temperature and its magnons' energies and speeds.", "The remaining notes are on the crystal's structure and ground state.", "Another structure of this formula, one built by analogy with a form of CaRhF₆, in space group R-3, lies 19 meV per atom below the crystal.", "Its Eu has a moment of about 6 μB, which marks it as trivalent, or nearly so. The real trivalent ion has no moment in its ground state, since its orbital moment, which is left out here, cancels its spin. r²SCAN also puts its one empty majority-spin 4f level at or just above the Fermi level, which closes any real gap or makes it far too narrow.", "A distortion to a lower symmetry strains the crystal by up to 0.5%, which is averaged out in the structure that is given."]}, "run_times": {"this_property": ["r²SCAN+U single point (8 atoms, 5×5×5 k-mesh, spin-polarised, light settings): 14 s on 4 vCPUs (Intel Xeon).", "r²SCAN+U single point with exchange couplings (8 atoms, 6×6×6 k-mesh, spin-polarised): 88 s on 16 vCPUs (Intel Xeon).", "UppASD, classical Heisenberg Monte Carlo temperature scan with the model's ground state (1 spin and 39 couplings per cell, supercells of some thousands of spins): 20 s on 16 vCPUs (Intel Xeon).", "Together these used 30 vCPU-minutes."]}}